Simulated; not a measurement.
{"material": "amorphous Ge₂₃Se₃₉Te₃₈", "nominal_atomic_percent": {"Ge": 23.0, "Se": 39.0, "Te": 38.0}, "how_its_cells_were_made": "A learned potential (a NEP) cooled 6 melts of about 100 atoms (starting temperature 1200 K) at 0.7 K/ps, under 0.3 GPa, and another, PET-MAD, annealed them. VASP, in r²SCAN+rVV10 without spin, then relaxed each glass's atoms and volume at 0 K. The melts were cooled under a load, which was chosen to bring six trial glasses near their measured densities. So fast a quench leaves more disorder than a real glass has, and the composition may really crystallise or unmix.", "cell": "Number 1 of 6. One cell's values scatter about the glass's.", "atoms_in_the_cell": {"Ge": 23, "Se": 39, "Te": 38}, "structure": {"method": "A learned potential's quench, last relaxed in r²SCAN+rVV10 by our DFT code.", "cubic_cell_side_angstrom": 15.038, "positions_angstrom": {"Ge": [[14.79, 8.73, 13.67], [3.42, 8.9, 13.48], [9.15, 13.71, 6.04], [13.26, 3.49, 2.52], [5.63, 2.46, 9.03], [5.43, 7.8, 5.99], [9.52, 13.11, 3.09], [5.06, 11.15, 0.47], [12.08, 0.26, 1.77], [12.93, 13.99, 9.02], [11.41, 12.7, 11.38], [12.84, 7.08, 11.19], [10.04, 13.49, 14.48], [14.58, 1.82, 14.58], [4.77, 14.11, 1.37], [4.89, 1.91, 2.55], [4.44, 11.11, 7.5], [9.67, 4.64, 12.51], [13.0, 6.05, 5.09], [1.83, 3.95, 1.63], [6.66, 6.97, 2.67], [9.52, 8.09, 2.3], [8.24, 6.4, 14.55]], "Se": [[13.08, 3.55, 0.14], [9.23, 11.72, 11.43], [6.07, 2.43, 4.54], [8.04, 6.38, 12.19], [14.39, 0.06, 1.14], [11.86, 13.17, 2.75], [11.84, 5.71, 12.86], [8.81, 0.08, 4.14], [4.22, 13.05, 14.34], [4.17, 4.04, 1.76], [0.04, 14.98, 8.8], [5.47, 12.16, 2.58], [4.34, 4.01, 10.35], [1.75, 2.67, 14.67], [9.83, 8.11, 15.0], [11.35, 14.92, 10.54], [12.49, 5.72, 2.78], [3.17, 0.25, 2.68], [4.79, 10.01, 5.43], [12.87, 9.15, 12.35], [3.49, 9.37, 0.77], [6.07, 6.57, 0.39], [11.73, 1.93, 3.44], [7.47, 9.19, 2.92], [12.05, 12.47, 13.69], [9.81, 3.02, 10.92], [6.89, 10.18, 14.36], [9.08, 11.62, 4.89], [3.18, 0.73, 12.05], [10.52, 0.7, 0.03], [13.07, 11.78, 9.93], [8.55, 13.67, 12.62], [6.36, 0.79, 1.04], [9.23, 4.26, 14.84], [4.78, 6.56, 4.03], [8.61, 12.41, 1.02], [14.17, 9.24, 0.87], [3.06, 6.61, 12.88], [14.35, 0.99, 12.36]], "Te": [[0.57, 6.27, 5.42], [0.03, 13.62, 4.4], [3.89, 1.13, 7.6], [12.18, 7.78, 8.79], [1.44, 10.23, 12.46], [3.99, 3.23, 5.78], [1.59, 12.89, 9.49], [6.52, 11.7, 8.88], [4.43, 14.19, 10.35], [0.68, 6.11, 13.73], [1.19, 14.37, 12.82], [11.99, 14.14, 6.5], [2.53, 12.72, 6.84], [12.62, 3.82, 10.46], [1.13, 6.45, 1.49], [3.72, 6.9, 7.72], [6.67, 0.84, 10.82], [13.53, 11.88, 5.96], [0.76, 8.99, 6.09], [11.61, 9.35, 3.17], [7.94, 7.3, 6.44], [10.22, 9.71, 9.02], [0.54, 9.19, 8.79], [8.9, 5.71, 3.18], [3.18, 9.99, 9.53], [1.48, 11.96, 2.81], [5.33, 6.28, 9.85], [7.87, 14.35, 8.25], [13.34, 2.77, 7.98], [0.54, 2.97, 3.67], [5.51, 9.88, 12.25], [11.65, 4.15, 6.3], [7.46, 3.64, 7.59], [8.13, 7.84, 9.11], [14.95, 5.71, 10.55], [9.42, 1.72, 7.85], [11.61, 8.21, 5.62], [14.66, 11.74, 0.78]]}}, "density": {"method": "The volume that VASP's r²SCAN+rVV10 gave after the learned potential's quench.", "known_error": "It was about 4% under the measured density in 32 chalcogenide glasses and films.", "g_per_cm3": 4.69}, "thermal_conductivity": {"method": "Calculated by the harmonic theory of Allen and Feldman, in r²SCAN+rVV10 without spin, by our plane-wave PAW DFT code. That relaxed the cell's atoms again at its volume, to 0.003 eV/Å, and found its force constants by perturbation theory, at 300 eV and Γ. They were interpolated to 4×4×4 wavevectors, with the long-ranged forces of the Born charges. A mode's diffusivity sums its couplings to the others by the heat flux, and we gave that sum's delta function a Gaussian's standard deviation of 0.33 meV, which is four spacings of the lower half of the modes. The modes have Bose–Einstein statistics, and the structure is frozen at every temperature. Anharmonicity, the long free paths of sound waves, any electrons' heat and a film's interfaces are left out.", "known_error": "It usually reads low, and it failed its check on changes. For about 35 chalcogenide glasses and films at room temperature, it gave a median of about 0.75 of the measured value, and 0.6 to 1.15 for eight in ten. Most bulk selenides read about 0.7, as did Ge₂Sb₂Te₅, the best-measured film, while one laboratory's films and two Te-rich glasses mostly read high. It followed the changes among bulk Ge–Ga–Se glasses, but among like tellurides it did worse than assuming none. Other temperatures are unchecked, and many such glasses soften or crystallise below 600 K.", "at_300_k_w_per_m_k": 0.124, "along_x_y_and_z_at_300_k_w_per_m_k": [0.11, 0.117, 0.144], "by_temperature_w_per_m_k": {"100 K": 0.116, "150 K": 0.12, "200 K": 0.122, "250 K": 0.123, "300 K": 0.124, "400 K": 0.124, "500 K": 0.125, "600 K": 0.125}}, "dielectric_response": {"method": "Perturbation theory in r²SCAN+rVV10 by our DFT code, on one shifted k-point, with the ions' part from the harmonic modes at Γ. One soft mode can dominate that part in a cell.", "known_error": "These weren't checked against measurements, and defect levels in a quenched cell's gap can inflate them. In 99 chalcogenide cells the electronic constant was a median 6% above that of a method in VASP, and the static one 9%. In this cell, the program warned that the k-points may be too few for this response.", "electronic_dielectric_constant": 9.96, "static_dielectric_constant": 18.7, "mean_born_charges_e": {"Ge": 2.42, "Se": -1.3, "Te": -0.13}}, "run_times": ["r²SCAN+rVV10 relaxation, perturbation theory with a field and Allen–Feldman sums in our DFT code (100 atoms): 2,996 s on 16 vCPUs (AMD EPYC)."]}